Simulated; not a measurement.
{"formula": "BaMgCrF7", "space_group": "P2_1/c", "property": "electric field gradients and quadrupole couplings", "method": {"name": "r²SCAN+U (U = 1 eV on Cr)", "program": "dft", "known_error": "In our tests on 74 crystals, none a known magnet or with a U, 83 quadrupole couplings lay typically 10% from the measured ones, but small ones can be far off, and in four salts with nearly degenerate d orbitals Fe's Mössbauer splittings were mostly 1.6 to 3 times too large."}, "notes": ["The gradients are for atoms at rest. Vzz is the tensor's principal value of largest size. A coupling is the size of eQVzz/h, for the isotope's tabulated quadrupole moment Q (Stone, IAEA, INDC(NDS)-0833, 2021). A site's number counts its element's sites in the structure's order.", "The gradients are those of the magnetic state, whose order, uneven filling of the orbitals or slight distortion can give a site a gradient or an asymmetry that the structure's symmetry forbids. Where it makes a site's atoms differ, the largest is given. An NQR line leaves out the hyperfine field of that order, which would split it.", "The remaining notes are on the crystal's structure and ground state.", "In our tests on five chlorides and bromides, the gap in r²SCAN with a U was up to 1.5 eV too narrow. We have tested no fluoride, whose gap may be several eV too narrow.", "r²SCAN+U can choose the wrong magnetic order, or give one to a crystal that really has none."], "caution": "Some of these results are doubtful; see the notes after them.", "structure": {"cell": {"a": 5.516, "b": 9.807, "c": 9.554, "beta": 93.04}, "sites": [["Ba", "4e", 0.2385, 0.1784, 0.0006], ["Mg", "4e", 0.1948, 0.6054, 0.811], ["Cr", "4e", 0.3057, 0.6137, 0.187], ["F", "4e", 0.0267, 0.7123, 0.2495], ["F", "4e", 0.1165, 0.5426, 0.6267], ["F", "4e", 0.1297, 0.047, 0.6312], ["F", "4e", 0.2424, 0.6902, 0.0012], ["F", "4e", 0.3833, 0.5447, 0.3665], ["F", "4e", 0.3906, 0.0503, 0.3736], ["F", "4e", 0.4744, 0.7211, 0.7466]], "relaxed_in": "r²SCAN+U (U = 1 eV on Cr)", "starting_structure": "a calculated one from the Materials Project"}, "values": {"sites": {"Ba": {"Vzz_1e21_V_per_m2": 5.1, "asymmetry": 0.82, "isotope": "137Ba", "quadrupole_coupling_size_MHz": 29.1, "highest_NQR_line_MHz": 16.1}, "Mg": {"Vzz_1e21_V_per_m2": -1.3, "asymmetry": 0.13, "Vzz_axis": "towards a neighbouring F", "isotope": "25Mg", "quadrupole_coupling_size_MHz": 6.24, "highest_NQR_line_MHz": 1.86}, "Cr": {"Vzz_1e21_V_per_m2": -1.39, "asymmetry": 0.19, "isotope": "53Cr", "quadrupole_coupling_size_MHz": 5.03, "highest_NQR_line_MHz": 2.53}, "F1": {"Vzz_1e21_V_per_m2": 6.85, "asymmetry": 0.33}, "F2": {"Vzz_1e21_V_per_m2": -2.74, "asymmetry": 0.74}, "F3": {"Vzz_1e21_V_per_m2": 8.71, "asymmetry": 0.44}, "F4": {"Vzz_1e21_V_per_m2": 7.65, "asymmetry": 0.11}, "F5": {"Vzz_1e21_V_per_m2": 8.9, "asymmetry": 0.31}, "F6": {"Vzz_1e21_V_per_m2": 8.37, "asymmetry": 0.55}, "F7": {"Vzz_1e21_V_per_m2": 6.22, "asymmetry": 0.49}}}, "ground_state": {"method": "r²SCAN+U", "program": "dft", "energy_above_hull_meV_per_atom": 8, "magnetic_order": "ferromagnetic", "kind_of_order_is_decided_in_this_method": false}, "notes_on_the_results": {"notes": ["Among the atoms of Mg, Vzz lies along 2 different directions.", "Where the asymmetry is near 1, Vzz's sign and axis say little.", "The remaining notes are on the crystal's structure and ground state.", "The magnetic order is undecided, since the lowest states are too close to rank with confidence.", "The gap depends on the order: in r²SCAN+U and on the same k-points, another state, with opposed spins and no net moment, has a gap that is 0.07 eV wider."]}, "run_times": {"this_property": ["r²SCAN+U single point with electric field gradients (40 atoms, 84 k-points, spin-polarised): 62 s on 16 vCPUs (AMD EPYC)."]}}